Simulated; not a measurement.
{"formula": "MgZn7Se8", "space_group": "F-43m", "property": "a dopant's or impurity's charge states, levels and formation energy", "of": {"defect": "interstitial O"}, "series": ["Guests between the atoms in MgZn7Se8 (F-43m)", "O between the atoms in different crystals"], "results": {"r²SCAN": {"method": {"name": "r²SCAN supercell at one k-point, searched from several starting structures in PBEsol, corrected for its size, and set against HSE06's band edges, with the energies of the states that are stable or nearly so from a larger supercell of 128 atoms", "program": "VASP 6.6.1 for the supercells and the alignment of the band edges, and our DFT code for the host's permittivities, gap in HSE06 and competing phases, with our own scripts for the search, the relaxations and the size correction", "known_error": "As it's run here, against 10 measured levels of interstitials (all in Si or Ge), this method was 0.08 eV off on average, or 7% of the gap (18% at worst), where guessing mid-gap is 27% off. Any that it didn't find in the gap (2) count as at its edge. That passed our mark. The tests of the method as it's run here weren't blind: the calculation, and our rules for which values count, were refined after results on those cases had been seen, though nothing was fitted to them. Formation energies were checked only for 8 interstitial 3d metals in Si, and were 0.43 eV (16%) from measured ones on average, and mostly too low.", "formation_energies": "They are VASP's, all raised by 0.12 eV, which is our DFT code's difference from it on single points at a charge of 0, each with its own elements. That is because VASP's PAW files here are lighter."}, "values": {"host_band_gap_in_HSE06_eV": 2.5, "stable_charges": [0, -2], "further_charges_may_be_stable": true, "transition_levels": [{"charges": "0/-2", "above_valence_band_eV": 1.62, "below_conduction_band_eV": 0.88}], "formation_energy_with_fermi_level_at_valence_band_top_eV": {"0": 2.82, "-2": 6.05}, "formation_energy_with_fermi_level_in_mid_gap_eV": 2.82, "growth_for_these_energies": {"favours_the_defect": "most", "chemical_potentials_from_elements_at_0_K_eV": {"O": -3.04}, "in_equilibrium_with": ["the phases into which the crystal would decompose, in its place", "solid MgSe₂ from the Materials Project", "solid MgSe from the Materials Project", "solid MgO from the Materials Project"]}}, "bader_charges": {"method": "Bader's partition of r²SCAN's density in our DFT code, on VASP's structures and spins, in units of e. They are usually much smaller than formal charges.", "by_the_cell's_charge": {"0": {"guest": -1.2, "nearest_neighbours": [{"element": "Mg", "count": 1, "mean_charge": 1.68, "in_the_perfect_crystal": 1.64}, {"element": "Zn", "count": 1, "mean_charge": 0.98, "in_the_perfect_crystal": 0.84}, {"element": "Se", "count": 1, "mean_charge": -0.12, "in_the_perfect_crystal": -1.05}]}, "−2": {"guest": -1.4, "nearest_neighbours": [{"element": "Mg", "count": 1, "mean_charge": 1.68, "in_the_perfect_crystal": 1.64}, {"element": "Zn", "count": 3, "mean_charge": 0.98, "in_the_perfect_crystal": 0.84}]}}}, "second_code": {"method": "Our DFT code repeated the stable states in r²SCAN as single points on VASP's structures and spins, with its own PAW files and its own energies of the elements. It then searched each for a lower electronic state, with the spin free and the atoms held. The structures, the band edges, any change in a larger supercell and any hydrogen-like estimate are taken from the first calculation, so those aren't checked.", "levels_above_valence_band": {"(0/−2)": {"VASP_eV": 1.62, "dft_eV": 1.6, "difference_as_percent_of_the_gap": -0.6}}, "formation_energy_from_the_elements_in_mid_gap": {"VASP_eV": -0.34, "dft_eV": -0.22, "difference_as_percent": 34.3}, "search_by_charge": {"0": "It found no state more than 0.05 eV lower.", "−2": "It found no state more than 0.05 eV lower."}}, "g0w0": {"method": "Our DFT code ran G₀W₀ from r²SCAN, without spin–orbit coupling, on the host's own cell, with a k-mesh of 2×2×2, and on the defect's closed shells, with the supercell's 64 sites and one k-point. A closed shell's quasiparticle gives the level with the atoms held, and our own code corrects that for the cell's size, taking its charge as a point. VASP's energy of the relaxation that follows is added where an electron leaves, and subtracted where one arrives. A level that takes several electrons at once is the mean of its steps. These levels weren't converged in the cell's size or checked against measurements, and a d or f level can depend strongly on the functional from which G₀W₀ starts.", "host's_gap_eV": 2.88, "levels": {"(0/−2)": {"r²SCAN's_level_as_percent_of_HSE06's_gap": 65, "no_value_in_G₀W₀": "Some of the charge went to a band."}}}}, "HSE06": {"method": {"name": "HSE06 supercell at one k-point, with the atoms relaxed from where r²SCAN left them after a search in PBEsol, and corrected for its size, with r²SCAN's changes of energy in a larger supercell of 128 atoms", "program": "Our DFT code, after the semilocal runs in VASP 6.6.1, with our own scripts for the search, the relaxations and the size correction", "known_error": "As it's run here, against 9 measured levels of interstitials (all in Si or Ge), this method was 0.13 eV off on average, or 12% of the gap (28% at worst), where guessing mid-gap is 26% off. Any that it didn't find in the gap (2) count as at its edge. That missed our pass mark, since it lacked over a fifth of the levels. It gave no value for 1 more. The tests of the method as it's run here weren't blind: the calculation, and our rules for which values count, were refined after results on those cases had been seen, though nothing was fitted to them."}, "values": {"host_band_gap_eV": 2.5, "stable_charges": [0, -2], "further_charges_may_be_stable": true, "transition_levels": [{"charges": "0/-2", "above_valence_band_eV": 1.73, "below_conduction_band_eV": 0.77}]}}, "DD-RSH-CAM": {"method": {"name": "DD-RSH-CAM supercell at one k-point, with the atoms relaxed from where r²SCAN left them after a search in PBEsol, and corrected for its size, with r²SCAN's changes of energy in a larger supercell of 128 atoms", "program": "Our DFT code, after the semilocal runs in VASP 6.6.1, with our own scripts for the search, the relaxations and the size correction", "known_error": "As it's run here, against 9 measured levels of interstitials (all in Si or Ge), this method was 0.23 eV off on average, or 20% of the gap (54% at worst), and mostly too high, where guessing mid-gap is 26% off. Any that it didn't find in the gap (2) count as at its edge. That missed our pass mark, since it lacked over a fifth of the levels. It gave no value for 1 more. The tests of the method as it's run here weren't blind: the calculation, and our rules for which values count, were refined after results on those cases had been seen, though nothing was fitted to them."}, "values": {"host_band_gap_eV": 3.2, "stable_charges": [0, -2], "further_charges_may_be_stable": true, "transition_levels": [{"charges": "0/-2", "above_valence_band_eV": 2.04, "below_conduction_band_eV": 1.16}]}}}, "agreement": "The functionals r²SCAN, HSE06 and DD-RSH-CAM agree that this defect can turn negative (an acceptor level), and that it is stable at a charge of 0 and −2. A level counts here however deep it is, and needn't dope the crystal. Further charges may be stable in each. The one level that can be compared is (0/−2): r²SCAN, HSE06 and DD-RSH-CAM put it 65%, 69% and 64% of the way up their gaps, and differ by 5% of the gap. These results aren't independent: the hybrids start from r²SCAN's structures and spins, or from each other's, and try no other charge, and r²SCAN takes HSE06's band edges.", "formation_energy_from_the_elements_in_mid_gap": {"about": "The guest comes from its element at 0 K, and any atom that it replaces returns to its own, so no compound limits their chemical potentials. The Fermi level is in the middle of HSE06's gap, and each method has its own lowest charge there. The elements have r²SCAN's structures and magnetic orders in each method, but for weak moments and moves worth under 0.05 eV, and any change that r²SCAN found in a larger supercell is added in each. Unless it's noted otherwise, the r²SCAN and rev-vdW-DF2 values are VASP's, shifted by our DFT code's difference from it on single points in r²SCAN. The HSE06 value comes from the same code and supercells as its levels, with no dispersion forces. The rev-vdW-DF2 value comes from single points in VASP on r²SCAN's structures and spins, at each charge within 0.5 eV of the lowest in r²SCAN. HSE06's and rev-vdW-DF2's formation energies haven't been checked against measurements.", "r²SCAN": {"program": "VASP, shifted towards our DFT code", "charge": 0, "energy_eV": -0.22}, "HSE06": {"program": "our DFT code", "charge": 0, "energy_eV": -0.02, "by_charge_with_fermi_level_at_valence_band_top_eV": {"0": -0.02, "−2": 3.44}}, "rev-vdW-DF2": {"program": "VASP, shifted towards our DFT code", "charge": 0, "energy_eV": -0.32}, "agreement": {"on_the_sign": "too near zero to tell", "spread_eV": 0.3, "spread_as_percent_of_the_mean_size": 161}}, "explaining_quantities": {"about": "These are for the first supercell, and the charges that came out stable, except those whose energy is only an estimate. Each functional relaxes from the last one's structure, and stops once it's predicted to gain under 8 meV more (16 in r²SCAN, after its first step), so distances may be a few hundredths of an Å off its own minimum, or still the last one's. One k-point can split bonds that should be equal, by as much as 6% for a soft centre in a narrow gap, and so a splitting of that size doesn't show a real distortion. A guest's move off its site may be false too. Orbitals are Kohn–Sham ones at the supercell's one k-point, which misses the band edges, and count from that functional's own valence-band top with no correction for the cell's charge, so they aren't transition levels. The nearest atoms needn't all be bonded.", "host_band_edges_on_r²SCAN's_structure_with_the_mean_potentials_aligned": {"r²SCAN": {"valence_band_top_eV": 0.0, "conduction_band_bottom_eV": 1.95}, "HSE06": {"valence_band_top_eV": -0.34, "conduction_band_bottom_eV": 2.15}}, "host_static_permittivity_in_r²SCAN_principal_values": [9.2, 9.2, 9.2], "r²SCAN": {"moments_and_shares": "within VASP's atomic spheres", "by_charge": {"0": {"nearest_atoms_Å": {"Se": [1.84, 3.3], "Zn": [1.94], "Mg": [1.99]}, "largest_move_of_a_host_atom_Å": 0.74, "the_cell's_moment_μB": 0, "highest_filled_orbital": {"eV": -0.1, "percent_on_the_guest": 3}, "lowest_empty_orbital": {"eV": 2.78, "percent_on_the_guest": 9}}, "-2": {"nearest_atoms_Å": {"Mg": [1.96], "Zn": [2.01, 2.01, 2.01]}, "largest_move_of_a_host_atom_Å": 0.49, "the_cell's_moment_μB": 0, "highest_filled_orbital": {"eV": 0.21, "percent_on_the_guest": 27}, "lowest_empty_orbital": {"eV": 2.88, "percent_on_the_guest": 0}}}}, "HSE06": {"moments_and_shares": "Hirshfeld's and Voronoi's, in our DFT code", "by_charge": {"0": {"nearest_atoms_Å": {"Se": [1.82, 3.32], "Zn": [1.94], "Mg": [1.99]}, "largest_move_of_a_host_atom_Å": 0.74, "the_cell's_moment_μB": 0, "highest_filled_orbital": {"eV": -0.13, "percent_on_the_guest": 2}, "lowest_empty_orbital": {"eV": 3.38, "percent_on_the_guest": 2}}, "-2": {"nearest_atoms_Å": {"Mg": [1.96], "Zn": [2.0, 2.0, 2.0]}, "largest_move_of_a_host_atom_Å": 0.5, "the_cell's_moment_μB": 0, "highest_filled_orbital": {"eV": 0.1, "percent_on_the_guest": 17}, "lowest_empty_orbital": {"eV": 3.45, "percent_on_the_guest": 0}}}}, "DD-RSH-CAM": {"moments_and_shares": "Hirshfeld's and Voronoi's, in our DFT code", "by_charge": {"0": {"nearest_atoms_Å": {"Se": [1.79, 3.33], "Zn": [1.93], "Mg": [1.97]}, "largest_move_of_a_host_atom_Å": 0.71, "the_cell's_moment_μB": 0, "highest_filled_orbital": {"eV": -0.12, "percent_on_the_guest": 2}, "lowest_empty_orbital": {"eV": 4.07, "percent_on_the_guest": 2}}, "-2": {"nearest_atoms_Å": {"Mg": [1.93], "Zn": [1.98, 1.99, 1.99]}, "largest_move_of_a_host_atom_Å": 0.51, "the_cell's_moment_μB": 0, "highest_filled_orbital": {"eV": 0.06, "percent_on_the_guest": 7}, "lowest_empty_orbital": {"eV": 4.14, "percent_on_the_guest": 0}}}}}, "structure": {"host": {"relaxed_in": "r²SCAN", "relaxed_by": "our DFT code", "cell": {"a": 11.404}, "sites": [["Mg", "4a", 0, 0, 0], ["Zn", "4b", 0.5, 0.5, 0.5], ["Zn", "24g", 0.0001, 0.25, 0.25], ["Se", "16e", 0.128, 0.128, 0.128], ["Se", "16e", 0.6251, 0.6251, 0.6251]], "starting_structure": "an ordered model of a disordered alloy, made by putting other elements into a structure from the Materials Project or the Crystallography Open Database and relaxing it with the learned potential PET-OMat"}, "defect_in_r²SCAN": {"supercell_vectors_Å": [[0.0, 11.404, 0.0], [-11.404, 0.0, 0.0], [0.0, 0.0, 11.404]], "the_16_nearest_atoms_from_the_guest_by_charge_Å": {"0": [["Se", -1.76, 0.33, -0.43], ["Zn", 0.51, -1.34, 1.29], ["Mg", 0.39, 1.35, -1.41], ["Se", 1.8, 0.11, 2.77], ["Se", 1.79, -2.83, -0.17], ["Zn", -2.75, 1.61, 1.39], ["Se", 1.79, 2.99, -0.09], ["Se", 1.78, 0.02, -3.05], ["Zn", -2.74, -1.51, -1.69], ["Zn", 3.17, 1.53, 1.3], ["Zn", 3.16, -1.38, -1.61], ["Se", -1.15, -2.63, 2.57], ["Se", -1.14, 2.91, 2.69], ["Se", -1.13, -2.79, -3.0], ["Se", -1.06, 2.92, -3.0], ["Zn", 0.3, 1.49, 4.15]], "-2": [["Mg", 1.14, -1.13, -1.14], ["Zn", -1.16, -1.14, 1.17], ["Zn", 1.15, 1.17, 1.17], ["Zn", -1.17, 1.17, -1.14], ["Se", -3.06, 0.04, 0.03], ["Se", -0.02, 0.04, 3.06], ["Se", -0.04, -3.06, 0.05], ["Se", -0.03, 3.06, 0.03], ["Se", -0.05, 0.07, -3.07], ["Se", 3.07, 0.06, 0.05], ["Se", 2.75, -2.74, -2.74], ["Zn", -1.47, -4.3, -1.41], ["Zn", -1.47, -1.4, -4.31], ["Zn", 1.42, -4.3, 1.48], ["Zn", 4.31, -1.41, 1.48], ["Zn", 1.41, 1.49, -4.31]]}}}, "notes": {"on all the methods": ["Charges from 0 to −2 were calculated, in a supercell of 64 atoms whose images lie 11.4 Å apart. There, at one mean-value k-point, away from Γ, VASP relaxed 81 defect structures with PBEsol, and then, with r²SCAN, the best at each charge that the defect held. A relaxation stops, often at its first step in the second functional, once it is predicted to gain under 4 meV more in the first or 8 meV in the second (16 after its first step), and that gain is counted. One that runs out of steps may have up to 50 meV left. The size correction (after Kumagai and Oba) uses a static permittivity of 9.2. Of the structures in PBEsol, 48 began from random places, at charges of 0 and −2, and ten of these came to no usable end. An earlier best structure at each such charge was also relaxed further in PBEsol, towards a tolerance of 0.2 meV. Where PBEsol left other forms near the best there, the lowest few were relaxed in r²SCAN too. Last, four in PBEsol began from the best structure of a nearby charge. That stage found no clearly lower state that is counted.", "No run was made at a positive charge, since the search stops where PBEsol shows no level of the defect's own for more holes, so such a state isn't ruled out.", "Only its likeliest places and some random ones were calculated, so a lower one may have been missed.", "A guest that takes a host atom's site, and leaves that atom between the others, can count as this defect too, but the search often misses such forms. The values aren't compared with those of the two as separate defects, which may cost less.", "Only the nearest neighbours are listed, so longer bonds may be left out.", "Every value leaves out spin–orbit coupling, which in r²SCAN narrows the host's gap by 0.12 eV (6%).", "The host was relaxed with its symmetry kept. On a coarser k-mesh that both codes took, VASP's gap with the supercell's PAW files differs from our DFT code's in HSE06 by −0.019 eV (−0.7%), and in DD-RSH-CAM by −0.023 eV (−0.7%).", "DD-RSH-CAM's share of exact exchange comes from the electronic permittivity in r²SCAN, and wasn't made self-consistent. Fitted to the screening in the random-phase approximation on r²SCAN's bands, its inverse range is 1.22 Å⁻¹.", "The search can still miss a lower structure. In 91 settled defects of a random sample, twelve further random starting structures at each charge that they held lowered the least energy at some Fermi level by over 0.1 eV in 11, in r²SCAN's first supercell. The median of those falls was 0.4 eV (17% of the gap), and the largest 1.9 eV. Counting unstable charges too, 27 of 424 states fell by over 0.1 eV. This record's search had one more round than was tested there, and how often that still misses a structure wasn't measured.", "To scale any error here, 0.1 eV is 4% of this crystal's gap in HSE06. The tests and other runs of ours that the methods' notes cite mostly used earlier builds of the programs."], "on r²SCAN": ["Aligned by the mean electrostatic potential, HSE06's valence-band top lies 0.34 eV below r²SCAN's, and its conduction-band bottom 0.20 eV above r²SCAN's, whose gap is 1.95 eV with the supercell's settings. Unless it is said below, a deep level stays put while those edges move, so its depth changes by that edge's shift.", "With r²SCAN, VASP also relaxed the states that are stable or nearly so in a larger supercell, of 128 atoms whose images lie 16.1 Å apart, and corrected them likewise. That changed their energies by +0.12 eV at 0, +0.08 eV at −1 and +0.09 eV at −2. The results include those changes, while the structures are the first cell's. Any other charge takes the change of the nearest one that was repeated. Counting from the valence-band top, the first cell alone gave (0/−2) at 1.63 eV. A still larger cell might move the formation energy by up to as much again, either way.", "The level (0/−2) takes more than one electron at once (negative U), and there the charge −1 lies 0.56 eV higher with its hole self-trapped (and its self-interaction taken out).", "At a charge of −2, it has 1 Mg at 1.96 Å and 3 Zn at 2.01 Å. At a charge of 0, it has 1 Se at 1.84 Å, 1 Zn at 1.94 Å and 1 Mg at 1.99 Å, and one Se atom has moved 0.7 Å away from it.", "These energies put the crystal 8 meV per atom above its competing phases of other formulas, which is within the functional's error, so it is taken as level with them, which narrows the chemical potentials' range or fixes them. From its element at 0 K, whatever else that would form, it costs 3.04 eV less.", "These further numbers aren't settled. The distortion that traps the hole costs 0.51 eV, so that its light would peak at 0.92 eV.", "With the Fermi level at the valence-band top, the formation energy is 4.99 eV at a charge of −1. By these runs that charge is never stable.", "O₂ is taken as no richer than at 1000 K and 1 bar, and all else is at 0 K.", "HSE06 often makes so wide a gap too narrow, by a few tenths of an eV or, in the widest, by over 2 eV, so levels may lie further from one edge or both than is given, and one just inside the true gap may be missed. The edges' error also passes into the formation energies of charged states, and of those with a shallow or localised carrier.", "The chemical potentials rest on energies at 0 K in r²SCAN, by our DFT code, of the elements, the host and any competing phases, each relaxed within its symmetry and searched for lower magnetic states in small cells. Those phases were picked from lists of known and predicted crystals by earlier calculations and learned potentials' estimates, so one may have been missed. Unmeasured cells that seem to be only the host with a little of the guest weren't counted."], "on HSE06": ["Our DFT code then relaxed the perfect cell and four of the defect's structures in HSE06, on the same lattice. The perfect cell's atoms hardly moved. The valence-band top and the gap of 2.50 eV are HSE06's by our DFT code for the crystal's own cell, whose atoms were relaxed likewise, but on a k-mesh and with its symmetry kept. That hardly changed the gap.", "At each structure's end our DFT code searched for a lower electronic state, with the net spin free. The atoms were held in that search, so it can miss a state that is lower only once they have moved. For the states that count it found none more than 0.03 eV lower.", "With r²SCAN, VASP also relaxed the states that are stable or nearly so in a larger supercell, of 128 atoms whose images lie 16.1 Å apart, and corrected them likewise. That changed their energies by +0.12 eV at 0, +0.08 eV at −1 and +0.09 eV at −2. HSE06 wasn't run in that cell, and its energies at those charges are given the same changes. Any other charge takes the change of the nearest one that was repeated.", "As the Fermi level rises through the gap, the defect's charge goes from 0 to −2. (0/−2) lies 1.73 eV above the valence-band top and 0.77 eV below the conduction-band bottom. It takes more than one electron at once (negative U), and there the charge −1 lies 0.89 eV higher. No positive state was found to be stable in the gap.", "Counting from the valence-band top, the study from r²SCAN's energies, in the same gap, has (0/−2) at 1.62 eV.", "At a charge of −2, it has 1 Mg at 1.96 Å and 3 Zn at 2.00 Å. At a charge of 0, it has 1 Se at 1.82 Å, 1 Zn at 1.94 Å and 1 Mg at 1.99 Å, and one Se atom has moved 0.7 Å away from it.", "The defect's own relaxation in HSE06 gained 0.02 eV at 0, 0.01 eV at −1 and 0.01 eV at −2.", "HSE06 often makes so wide a gap too narrow, by a few tenths of an eV or, in the widest, by over 2 eV, so levels may lie further from one edge or both than is given, and one just inside the true gap may be missed."], "on DD-RSH-CAM": ["Our DFT code then relaxed the perfect cell and four of the defect's structures in DD-RSH-CAM, on the same lattice. The perfect cell's atoms moved by up to 0.01 Å, which gained 0.01 eV, and the defect's structures were given the same moves beforehand. The valence-band top and the gap of 3.20 eV are DD-RSH-CAM's by our DFT code for the crystal's own cell, whose atoms were relaxed likewise, but on a k-mesh and with its symmetry kept. That hardly changed the gap. DD-RSH-CAM's share of exact exchange falls from 100% at short range to 16% at long range, which is the inverse of the crystal's electronic permittivity, and is half way between at 0.4 Å.", "At each structure's end our DFT code searched for a lower electronic state, with the net spin free. The atoms were held in that search, so it can miss a state that is lower only once they have moved. For the states that count it found none more than 0.03 eV lower.", "With r²SCAN, VASP also relaxed the states that are stable or nearly so in a larger supercell, of 128 atoms whose images lie 16.1 Å apart, and corrected them likewise. That changed their energies by +0.12 eV at 0, +0.08 eV at −1 and +0.09 eV at −2. DD-RSH-CAM wasn't run in that cell, and its energies at those charges are given the same changes. Any other charge takes the change of the nearest one that was repeated.", "As the Fermi level rises through the gap, the defect's charge goes from 0 to −2. (0/−2) lies 2.04 eV above the valence-band top and 1.16 eV below the conduction-band bottom. It takes more than one electron at once (negative U), and there the charge −1 lies 0.73 eV higher. No positive state was found to be stable in the gap.", "Counting from the valence-band top, the study from r²SCAN's energies, in HSE06's gap of 2.5 eV, has (0/−2) at 1.62 eV. That puts (0/−2) 0.88 eV below HSE06's conduction-band bottom.", "At a charge of −2, it has 1 Mg at 1.93 Å and 3 Zn at 1.99 Å. At a charge of 0, it has 1 Se at 1.79 Å, 1 Zn at 1.93 Å and 1 Mg at 1.97 Å, and one Se atom has moved 0.7 Å away from it.", "The defect's own relaxation in DD-RSH-CAM gained 0.05 eV at 0, 0.09 eV at −1 and 0.04 eV at −2."]}, "run_times": ["HSE06 single point, with a search for lower states, in our DFT code (64 atoms): 937 s on 8 vCPUs (Intel Xeon).", "HSE06 relaxation, with a search for lower states, in our DFT code, 5 runs (64 to 65 atoms): 233 to 2,151 s each on 8 vCPUs (AMD EPYC, Intel Xeon).", "HSE06 band edges of the host in our DFT code, 2 runs (16 atoms): 49 to 53 s each on 16 vCPUs (AMD EPYC).", "HSE06 relaxation of the host's own cell in our DFT code (16 atoms): 105 s on 8 vCPUs (Intel Xeon).", "DD-RSH-CAM single point, with a search for lower states, in our DFT code (64 atoms): 682 s on 8 vCPUs (AMD EPYC).", "DD-RSH-CAM relaxation, with a search for lower states, in our DFT code, 5 runs (64 to 65 atoms): 843 to 13,414 s each on 8 vCPUs (AMD EPYC, Intel Xeon).", "DD-RSH-CAM band edges of the host in our DFT code, 2 runs (16 atoms): 158 to 163 s each on 16 vCPUs (Intel Xeon).", "DD-RSH-CAM relaxation of the host's own cell in our DFT code (16 atoms): 224 s on 8 vCPUs (Intel Xeon).", "HSE06 single point of a reference in our DFT code (2 atoms): 10 s on 8 vCPUs (AMD EPYC).", "r²SCAN single point, with a search for lower states, in our DFT code, 3 runs (64 to 65 atoms): 70 to 276 s each on 8 vCPUs (AMD EPYC, Intel Xeon).", "r²SCAN single point of a reference in our DFT code (2 atoms): 9 s on 8 vCPUs (AMD EPYC).", "G₀W₀ of the host in our DFT code (16 atoms): 27 s on 16 vCPUs (AMD EPYC).", "G₀W₀ of a doped supercell in our DFT code, 2 runs (65 atoms): 129 to 132 s each on 16 vCPUs (AMD EPYC)."]}